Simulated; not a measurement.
{"material": "Mg on InGaAs₂(110)", "family": "semiconductors under one contact", "design": {"semiconductor": "InGaAs2", "face": "(110)", "contact": "Mg"}, "name": "Mg on InGaAs₂(110)", "semiconductor": "InGaAs2", "semiconductor_face": "(110)", "contact": "Mg", "contact_structure": "hcp", "contact_space_group": "P6_3/mmc", "spin": "none, so any magnetic order is left out", "terminating_element": null, "segregated_element": null, "method": "Periodic cells of alternating semiconductor and contact, each with two interfaces and its own orientation of the contact, which takes the strain. The learned potential PET-MAD chose each cell's endings and arrangement. Our DFT code then relaxed all but the semiconductor's middle in r²SCAN (PAW, 480 eV). A barrier joins r²SCAN's Fermi level to the bulk's HSE06 band edges through the electrostatic potential in that middle, with spin–orbit coupling in the valence edge. It and the interface energy are means of the cell's two interfaces. The interface energy is against the bulk semiconductor and the strained contact, whose strain energy is the learned potential's, at the chemical potentials given, which are in the middle of any range that is left free, and against the pure element for any added atoms. That with no reservoir has each cell at the potentials that favour it least, of those that the two crystals allow with the difference between the two mixed elements held as given. A relaxation has settled once its forces are under 0.12 eV/Å and the next step promises under 0.03 eV, or once they are under 0.35 eV/Å and two steps have gained under 0.03 eV.", "check_against_measurements": {"summary": "The calculated electron barriers were compared with 84 published values, for cleanly laid metals and a few silicides on 16 semiconductors, and their difference between two semiconductors under one contact was 0.42 eV off (root mean square), or 0.38 eV without two partly finished cases. Diamond, SiC, GaN and ZnO were then set aside, as their barriers had been 0.6 to 1.2 eV off in separate checks of changing the contact, and on the other eleven it was 0.30 eV off, against 0.58 eV for predicting none, with barriers that were 0.16 eV too low on average, and nearly 0.4 eV on ZnS, ZnTe and CdTe. The difference between two contacts on one III–V crystal was worse than predicting none, and so was that between two nitrides or other such compounds on Si or Ge. On Ge, counting a later comparison, six of the seven contacts that were calculated under 0.35 eV measure 0.49 to 0.60. The ordered alloys, InAs, GaSb, AlSb, AlP, BP, BAs, BeTe, CdSe, the polar faces of CdS, compound contacts on any of these but Si and Ge, hole barriers, interface energies and the effect of changing the face are unchecked.", "properties": {"electron barrier": {"bar": "missed, with an error in a change of 0.42 eV, against a bar of 0.40 and 1.50 for predicting no change, once two partly finished cases are counted", "least_change_taken_as_resolved": "0.45 eV"}}, "failed": {"a barrier's change between two contacts on one III–V crystal": "an error in a change of 0.22 eV, against a bar of 0.40 and 0.17 for predicting no change", "a barrier's change between two nitrides or other such compounds on Si or Ge": "an error in a change of 0.36 eV, against a bar of 0.40 and 0.26 for predicting no change"}}, "notes": ["arsenic's chemical potential is against its layers as r²SCAN relaxed them, which lie much further apart than in grey arsenic", "every interface is clean and at 0 K; the search lets the outer 3 to 4 Å of each crystal mix, which for a reactive metal can take up most or all of the contact, as that may be only 11 Å thick", "the search is short and can miss the lowest arrangement, and the barriers have no image lowering or band bending", "the k-mesh is shifted to leave out the zone's centre, so states at a band's very edge aren't sampled; a negative barrier means that the Fermi level lies in the band, and its size is rough", "VASP supplied the band edges' small steps from the k-mesh to the true extrema, and the spin–orbit shift", "the two mixed elements' chemical potentials differ as the energies of formation of InAs and GaAs do, or as nearly as the contact allows", "InGaAs₂ is an ordered crystal, which stands for the alloy with equal parts"], "caution": "Some of these results are doubtful; see the notes after them.", "electron_barrier_eV": -0.2, "hole_barrier_eV": 0.72, "hse06_band_gap_eV": 0.52, "interface_energy_J_per_m2": -0.8, "interface_energy_with_no_reservoir_J_per_m2": -0.49, "values_are": "means over the cells", "cells_without_a_result": 0, "barrier_standard_error_eV": 0.09, "barrier_standard_error_is": "from the difference between a cell's two interfaces", "chemical_potentials_against_the_elements_eV": {"In": -0.36, "Ga": -0.49, "As": -0.36, "Mg": 0.0}, "cells": [{"contact_face": "(10-10)", "contact_strains_percent": [6.9, -6.4], "area_angstrom2": 49.2, "formula": "As32Ga13In12Mg30", "electron_barrier_eV": -0.1, "hole_barrier_eV": 0.62, "interface_energy_J_per_m2": -1.08, "rough_electron_barriers_at_the_semiconductors_upper_and_lower_faces_from_the_field_in_its_middle_eV": [0.04, -0.24], "k_mesh": [4, 4, 1], "largest_force_eV_per_angstrom": 0.049, "relaxation_settled": true, "thickest_mixed_layer_angstrom": 5.2, "contact_atoms": 30, "contact_atoms_over_3.6_angstrom_from_the_semiconductors": 7, "structure_from_the_learned_potential": {"lattice_angstrom": [[0.0, 5.92, 0.0], [-8.308, 0.0, 0.0], [1.442, -2.329, 42.743]], "species": ["Mg", "Mg", "Mg", "Mg", "Mg", "As", "As", "Mg", "Mg", "As", "As", "Mg", "Mg", "As", "As", "Ga", "Ga", "As", "As", "In", "In", "Ga", "Ga", "As", "As", "As", "In", "As", "In", "Ga", "As", "Ga", "As", "As", "In", "As", "In", "Ga", "As", "Ga", "As", "As", "In", "As", "In", "Ga", "As", "Ga", "As", "As", "As", "In", "In", "Ga", "Ga", "As", "As", "As", "In", "In", "As", "Mg", "Mg", "As", "As", "Mg", "Mg", "Mg", "As", "As", "Mg", "Mg", "Mg", "Mg", "Ga", "Mg", "Mg", "Mg", "Mg", "Mg", "Mg", "Mg", "Mg", "Mg", "Mg", "Mg", "Mg"], "cartesian_positions_angstrom": [[-3.41, 0.771, -17.363], [-7.966, 2.611, -17.285], [-6.29, 5.441, -17.137], [-3.786, 3.786, -15.995], [-1.003, 5.167, -16.048], [-5.682, 1.886, -15.856], [-1.643, 1.942, -15.623], [-7.678, 1.208, -14.224], [-3.718, 1.076, -14.145], [-8.073, 4.695, -13.596], [-3.809, 4.602, -13.382], [-5.945, 3.396, -13.352], [-1.735, 3.227, -13.2], [-6.223, 1.416, -11.603], [-2.069, 1.367, -11.475], [0.001, 5.897, -11.385], [-4.155, 5.917, -11.278], [-8.292, 4.54, -9.341], [-4.161, 4.53, -9.278], [-6.236, 2.93, -9.412], [-2.069, 2.953, -9.367], [-8.304, 5.92, -7.254], [-4.156, 5.937, -7.23], [-6.235, 1.37, -7.303], [-2.07, 1.366, -7.285], [-4.154, 4.557, -5.193], [-6.231, 2.96, -5.193], [-8.308, 4.557, -5.193], [-2.077, 2.96, -5.193], [-4.154, 0.0, -3.116], [-6.231, 1.363, -3.116], [-8.308, 0.0, -3.116], [-2.077, 1.363, -3.116], [-4.154, 4.557, -1.038], [-6.231, 2.96, -1.038], [-8.308, 4.557, -1.038], [-2.077, 2.96, -1.038], [-4.154, 0.0, 1.038], [-6.231, 1.363, 1.038], [-8.308, 0.0, 1.038], [-2.077, 1.363, 1.038], [-4.154, 4.557, 3.116], [-6.231, 2.96, 3.116], [-8.308, 4.557, 3.116], [-2.077, 2.96, 3.116], [-4.154, 0.0, 5.193], [-6.231, 1.363, 5.193], [-8.308, 0.0, 5.193], [-2.077, 1.363, 5.193], [-8.311, 4.54, 7.232], [-4.16, 4.552, 7.28], [-2.09, 2.955, 7.272], [-6.229, 2.951, 7.276], [-8.308, 5.896, 9.274], [-4.169, 5.888, 9.36], [-2.096, 1.336, 9.364], [-6.225, 1.354, 9.382], [-0.004, 4.488, 11.296], [-2.154, 3.009, 11.37], [-6.164, 2.994, 11.436], [-4.158, 4.683, 11.539], [-8.329, 0.6, 12.767], [-4.163, 0.448, 13.635], [-6.335, 1.715, 13.832], [-2.026, 1.783, 13.802], [-1.922, 4.255, 14.567], [-6.182, 4.073, 14.709], [-8.459, 1.7, 15.721], [-4.07, 4.909, 15.926], [-8.18, 4.915, 16.108], [-5.981, 6.179, 17.357], [-3.971, 2.754, 17.503], [-2.096, 5.462, 17.588], [-7.205, 3.275, 18.067], [-1.353, 2.079, 18.402], [-5.473, 1.778, 20.028], [-2.665, 3.808, 20.104], [-8.216, 5.849, 19.795], [-8.28, 2.798, 20.883], [-5.496, 4.722, 20.433], [-2.702, 0.834, 20.637], [-6.842, 0.69, 22.524], [-4.021, 2.909, 22.646], [-1.245, 4.92, 22.571], [-1.276, 1.833, 23.75], [-6.946, 3.644, 23.562], [-4.022, 5.874, 23.557]]}, "structure_relaxed_in_r2scan": {"lattice_angstrom": [[0.0, 5.92, 0.0], [-8.308, 0.0, 0.0], [1.413, -2.201, 42.825]], "species": ["Mg", "Mg", "Mg", "Mg", "Mg", "As", "As", "Mg", "Mg", "As", "As", "Mg", "Mg", "As", "As", "Ga", "Ga", "As", "As", "In", "In", "Ga", "Ga", "As", "As", "As", "In", "As", "In", "Ga", "As", "Ga", "As", "As", "In", "As", "In", "Ga", "As", "Ga", "As", "As", "In", "As", "In", "Ga", "As", "Ga", "As", "As", "As", "In", "In", "Ga", "Ga", "As", "As", "As", "In", "In", "As", "Mg", "Mg", "As", "As", "Mg", "Mg", "Mg", "As", "As", "Mg", "Mg", "Mg", "Mg", "Ga", "Mg", "Mg", "Mg", "Mg", "Mg", "Mg", "Mg", "Mg", "Mg", "Mg", "Mg", "Mg"], "cartesian_positions_angstrom": [[-3.366, 0.666, -17.403], [-7.932, 2.607, -17.342], [-6.251, 5.447, -17.066], [-3.779, 3.818, -15.976], [-0.98, 5.095, -16.093], [-5.666, 1.936, -15.877], [-1.627, 1.956, -15.663], [-7.678, 1.156, -14.329], [-3.698, 0.941, -14.327], [-8.105, 4.699, -13.571], [-3.859, 4.578, -13.315], [-5.985, 3.354, -13.386], [-1.77, 3.208, -13.231], [-6.251, 1.414, -11.588], [-2.074, 1.377, -11.47], [-0.014, 5.908, -11.379], [-4.164, 5.95, -11.281], [-8.298, 4.555, -9.324], [-4.166, 4.551, -9.278], [-6.239, 2.945, -9.42], [-2.073, 2.966, -9.375], [-8.303, 5.931, -7.254], [-4.159, 5.938, -7.235], [-6.232, 1.381, -7.302], [-2.075, 1.374, -7.285], [-4.154, 4.557, -5.193], [-6.231, 2.96, -5.193], [-8.308, 4.557, -5.193], [-2.077, 2.96, -5.193], [-4.154, 0.0, -3.116], [-6.231, 1.363, -3.116], [-8.308, 0.0, -3.116], [-2.077, 1.363, -3.116], [-4.154, 4.557, -1.038], [-6.231, 2.96, -1.038], [-8.308, 4.557, -1.038], [-2.077, 2.96, -1.038], [-4.154, 0.0, 1.038], [-6.231, 1.363, 1.038], [-8.308, 0.0, 1.038], [-2.077, 1.363, 1.038], [-4.154, 4.557, 3.116], [-6.231, 2.96, 3.116], [-8.308, 4.557, 3.116], [-2.077, 2.96, 3.116], [-4.154, 0.0, 5.193], [-6.231, 1.363, 5.193], [-8.308, 0.0, 5.193], [-2.077, 1.363, 5.193], [-8.3, 4.543, 7.23], [-4.156, 4.556, 7.265], [-2.084, 2.96, 7.282], [-6.218, 2.945, 7.293], [-8.296, 5.916, 9.276], [-4.152, 5.878, 9.362], [-2.085, 1.338, 9.352], [-6.21, 1.357, 9.39], [0.004, 4.522, 11.273], [-2.084, 2.972, 11.394], [-6.193, 3.005, 11.457], [-4.126, 4.63, 11.5], [-8.286, 0.304, 13.128], [-4.183, 0.404, 13.569], [-6.326, 1.713, 13.788], [-2.022, 1.726, 13.78], [-2.065, 4.135, 14.613], [-6.052, 3.846, 15.005], [-8.509, 1.81, 15.746], [-4.045, 5.029, 15.988], [-8.206, 4.956, 15.923], [-6.042, 6.277, 17.31], [-3.962, 2.813, 17.518], [-2.01, 5.454, 17.597], [-7.248, 3.39, 18.061], [-1.348, 2.082, 18.375], [-5.473, 1.797, 20.045], [-2.673, 3.798, 20.178], [-8.191, 5.906, 19.804], [-8.248, 2.856, 20.868], [-5.458, 4.762, 20.367], [-2.71, 0.822, 20.591], [-6.858, 0.684, 22.513], [-4.114, 2.754, 22.692], [-1.241, 4.933, 22.602], [-1.276, 1.861, 23.777], [-6.947, 3.639, 23.707], [-4.112, 5.698, 23.458]]}}, {"contact_face": "(10-11)", "contact_strains_percent": [4.1, -4.6], "area_angstrom2": 73.8, "formula": "As42Ga17In18Mg47", "electron_barrier_eV": -0.32, "hole_barrier_eV": 0.84, "interface_energy_J_per_m2": -0.73, "depth_of_the_deepest_atom_whose_bonding_differs_from_the_bulks_angstrom": 4.1, "k_mesh": [4, 4, 1], "largest_force_eV_per_angstrom": 0.109, "relaxation_settled": true, "thickest_mixed_layer_angstrom": 5.6, "contact_atoms": 47, "contact_atoms_over_3.6_angstrom_from_the_semiconductors": 13, "structure_from_the_learned_potential": {"lattice_angstrom": [[4.154, 5.92, 0.0], [-8.308, 5.92, 0.0], [5.108, 0.744, 40.255]], "species": ["Mg", "Mg", "Mg", "Mg", "Mg", "Mg", "Mg", "Mg", "As", "As", "As", "As", "Mg", "Mg", "Mg", "Mg", "As", "Mg", "In", "Mg", "Mg", "As", "In", "As", "In", "As", "Ga", "Ga", "Ga", "As", "As", "As", "In", "As", "In", "As", "In", "Ga", "As", "Ga", "As", "Ga", "As", "As", "In", "As", "In", "As", "In", "Ga", "As", "Ga", "As", "Ga", "As", "As", "In", "As", "In", "As", "In", "Ga", "As", "Ga", "As", "Ga", "As", "As", "As", "As", "In", "In", "In", "Ga", "Ga", "Ga", "As", "As", "As", "As", "In", "In", "As", "As", "In", "Mg", "Mg", "Mg", "As", "As", "Mg", "Mg", "Mg", "Ga", "As", "Mg", "Mg", "As", "Ga", "Mg", "Mg", "Mg", "Mg", "Mg", "Mg", "As", "Mg", "Mg", "Mg", "Mg", "Mg", "Mg", "Mg", "Mg", "Mg", "Mg", "Mg", "Mg", "Mg", "Mg", "Mg", "Mg", "Mg", "Mg"], "cartesian_positions_angstrom": [[-0.79, 1.323, -15.243], [-4.11, 10.159, -15.11], [-1.942, 4.145, -15.187], [-0.848, 9.552, -15.285], [-2.921, 7.214, -15.015], [1.208, 3.517, -14.561], [-5.992, 6.492, -14.518], [0.438, 7.091, -13.788], [2.469, 5.518, -13.543], [-2.388, 9.605, -13.19], [-1.811, 5.687, -13.066], [-6.709, 7.914, -12.23], [-4.073, 4.364, -12.381], [-3.784, 11.525, -11.876], [-3.936, 7.655, -11.929], [-0.674, 3.445, -11.837], [1.172, 8.186, -11.293], [-1.033, 6.662, -10.767], [-4.81, 5.561, -9.785], [1.931, 6.226, -9.803], [-6.393, 8.81, -9.609], [-4.406, 10.552, -9.429], [-2.269, 8.977, -9.711], [-0.153, 4.603, -9.335], [-2.684, 3.631, -8.853], [-6.187, 7.292, -7.463], [-4.076, 11.822, -7.284], [-4.002, 5.973, -7.154], [-0.062, 5.993, -7.191], [2.061, 7.33, -7.333], [-2.057, 7.45, -7.365], [-4.154, 4.557, -5.193], [-2.077, 8.88, -5.193], [-4.154, 10.478, -5.193], [-6.231, 8.88, -5.193], [0.0, 4.557, -5.193], [-2.077, 2.96, -5.193], [-4.154, 5.92, -3.116], [-2.077, 7.283, -3.116], [-8.308, 5.92, -3.116], [-6.231, 7.283, -3.116], [0.0, 5.92, -3.116], [2.077, 7.283, -3.116], [-4.154, 4.557, -1.038], [-2.077, 8.88, -1.038], [-4.154, 10.478, -1.038], [-6.231, 8.88, -1.038], [0.0, 4.557, -1.038], [-2.077, 2.96, -1.038], [-4.154, 5.92, 1.038], [-2.077, 7.283, 1.038], [-8.308, 5.92, 1.038], [-6.231, 7.283, 1.038], [0.0, 5.92, 1.038], [2.077, 7.283, 1.038], [-4.154, 4.557, 3.116], [-2.077, 8.88, 3.116], [-4.154, 10.478, 3.116], [-6.231, 8.88, 3.116], [0.0, 4.557, 3.116], [-2.077, 2.96, 3.116], [-4.154, 5.92, 5.193], [-2.077, 7.283, 5.193], [-8.308, 5.92, 5.193], [-6.231, 7.283, 5.193], [0.0, 5.92, 5.193], [2.077, 7.283, 5.193], [-4.148, 4.548, 7.241], [-0.007, 4.554, 7.278], [-4.16, 10.459, 7.287], [-2.075, 8.891, 7.253], [-6.252, 8.877, 7.27], [-2.068, 2.944, 7.272], [-4.151, 5.958, 9.241], [-0.036, 5.914, 9.335], [-4.143, 11.765, 9.381], [-6.26, 7.276, 9.389], [-2.081, 7.319, 9.362], [2.086, 7.218, 9.355], [-4.161, 4.611, 11.288], [-6.254, 8.95, 11.404], [-2.063, 2.922, 11.37], [-0.032, 4.676, 11.506], [-4.056, 10.42, 11.56], [-1.963, 8.655, 11.658], [-2.171, 5.804, 12.666], [-5.187, 5.75, 13.391], [3.941, 6.255, 13.468], [1.744, 7.743, 13.734], [-6.594, 8.0, 13.95], [1.081, 5.059, 14.107], [-0.826, 7.8, 14.352], [-3.972, 9.048, 14.359], [-3.047, 6.556, 15.244], [-1.646, 10.066, 15.438], [-3.118, 3.887, 15.368], [-0.518, 2.459, 15.521], [3.232, 5.146, 15.907], [-0.849, 5.385, 15.972], [-5.617, 6.726, 16.133], [1.311, 4.263, 17.601], [0.533, 7.239, 17.591], [-4.811, 4.11, 17.914], [-3.772, 9.47, 17.676], [-2.625, 6.574, 17.986], [-6.191, 7.712, 18.403], [3.652, 6.641, 18.116], [-1.725, 3.642, 18.123], [-6.647, 5.465, 20.091], [0.514, 2.645, 20.333], [-0.386, 5.534, 20.142], [-1.502, 8.406, 20.247], [2.789, 4.954, 20.535], [1.643, 7.808, 20.443], [-3.488, 4.893, 20.541], [-4.503, 7.857, 20.528], [-0.095, 0.86, 22.769], [-1.346, 3.692, 22.545], [-2.193, 6.675, 22.767], [-3.267, 9.734, 22.689], [1.009, 6.179, 22.906], [-0.208, 9.019, 23.106], [-5.322, 6.046, 22.931], [1.974, 3.082, 22.996]]}, "structure_relaxed_in_r2scan": {"lattice_angstrom": [[4.154, 5.92, 0.0], [-8.308, 5.92, 0.0], [5.152, 0.748, 40.225]], "species": ["Mg", "Mg", "Mg", "Mg", "Mg", "Mg", "Mg", "Mg", "As", "As", "As", "As", "Mg", "Mg", "Mg", "Mg", "As", "Mg", "In", "Mg", "Mg", "As", "In", "As", "In", "As", "Ga", "Ga", "Ga", "As", "As", "As", "In", "As", "In", "As", "In", "Ga", "As", "Ga", "As", "Ga", "As", "As", "In", "As", "In", "As", "In", "Ga", "As", "Ga", "As", "Ga", "As", "As", "In", "As", "In", "As", "In", "Ga", "As", "Ga", "As", "Ga", "As", "As", "As", "As", "In", "In", "In", "Ga", "Ga", "Ga", "As", "As", "As", "As", "In", "In", "As", "As", "In", "Mg", "Mg", "Mg", "As", "As", "Mg", "Mg", "Mg", "Ga", "As", "Mg", "Mg", "As", "Ga", "Mg", "Mg", "Mg", "Mg", "Mg", "Mg", "As", "Mg", "Mg", "Mg", "Mg", "Mg", "Mg", "Mg", "Mg", "Mg", "Mg", "Mg", "Mg", "Mg", "Mg", "Mg", "Mg", "Mg", "Mg"], "cartesian_positions_angstrom": [[-0.824, 1.314, -15.216], [-4.111, 10.138, -15.066], [-1.927, 4.138, -15.174], [-0.883, 9.537, -15.273], [-2.963, 7.171, -15.049], [1.214, 3.498, -14.556], [-6.004, 6.473, -14.446], [0.465, 7.122, -13.811], [2.453, 5.506, -13.492], [-2.335, 9.735, -13.143], [-1.773, 5.733, -13.067], [-6.699, 7.931, -12.14], [-3.994, 4.377, -12.435], [-3.798, 11.566, -11.834], [-3.895, 7.72, -11.885], [-0.652, 3.475, -11.866], [1.196, 8.231, -11.237], [-1.064, 6.712, -10.758], [-4.912, 5.633, -9.882], [1.898, 6.218, -9.816], [-6.437, 8.812, -9.58], [-4.457, 10.542, -9.41], [-2.228, 9.04, -9.709], [-0.204, 4.629, -9.31], [-2.768, 3.683, -8.851], [-6.157, 7.241, -7.457], [-4.087, 11.812, -7.311], [-3.964, 5.942, -7.203], [-0.048, 6.012, -7.192], [2.074, 7.355, -7.333], [-2.039, 7.445, -7.344], [-4.154, 4.557, -5.193], [-2.077, 8.88, -5.193], [-4.154, 10.478, -5.193], [-6.231, 8.88, -5.193], [0.0, 4.557, -5.193], [-2.077, 2.96, -5.193], [-4.154, 5.92, -3.116], [-2.077, 7.283, -3.116], [-8.308, 5.92, -3.116], [-6.231, 7.283, -3.116], [0.0, 5.92, -3.116], [2.077, 7.283, -3.116], [-4.154, 4.557, -1.038], [-2.077, 8.88, -1.038], [-4.154, 10.478, -1.038], [-6.231, 8.88, -1.038], [0.0, 4.557, -1.038], [-2.077, 2.96, -1.038], [-4.154, 5.92, 1.038], [-2.077, 7.283, 1.038], [-8.308, 5.92, 1.038], [-6.231, 7.283, 1.038], [0.0, 5.92, 1.038], [2.077, 7.283, 1.038], [-4.154, 4.557, 3.116], [-2.077, 8.88, 3.116], [-4.154, 10.478, 3.116], [-6.231, 8.88, 3.116], [0.0, 4.557, 3.116], [-2.077, 2.96, 3.116], [-4.154, 5.92, 5.193], [-2.077, 7.283, 5.193], [-8.308, 5.92, 5.193], [-6.231, 7.283, 5.193], [0.0, 5.92, 5.193], [2.077, 7.283, 5.193], [-4.144, 4.554, 7.225], [-0.007, 4.56, 7.261], [-4.16, 10.473, 7.267], [-2.074, 8.896, 7.256], [-6.248, 8.875, 7.287], [-2.067, 2.942, 7.287], [-4.132, 5.957, 9.247], [-0.045, 5.916, 9.335], [-4.132, 11.758, 9.391], [-6.248, 7.275, 9.379], [-2.076, 7.333, 9.332], [2.087, 7.219, 9.346], [-4.144, 4.615, 11.276], [-6.237, 8.958, 11.406], [-2.064, 2.917, 11.382], [-0.026, 4.669, 11.476], [-4.046, 10.425, 11.52], [-1.952, 8.644, 11.675], [-2.128, 5.758, 12.741], [-5.097, 5.75, 13.412], [3.989, 6.2, 13.518], [1.789, 7.748, 13.744], [-6.55, 7.988, 13.915], [1.098, 5.086, 14.16], [-0.81, 7.816, 14.355], [-3.985, 8.971, 14.531], [-3.002, 6.498, 15.224], [-1.684, 10.088, 15.372], [-3.124, 3.844, 15.451], [-0.453, 2.512, 15.53], [3.246, 5.096, 15.907], [-0.838, 5.408, 15.999], [-5.604, 6.694, 16.138], [1.289, 4.344, 17.633], [0.456, 7.276, 17.67], [-4.88, 4.102, 17.907], [-3.842, 9.479, 17.838], [-2.65, 6.586, 18.0], [-6.285, 7.76, 18.33], [3.588, 6.645, 18.106], [-1.765, 3.642, 18.164], [-6.668, 5.489, 20.086], [0.51, 2.662, 20.328], [-0.42, 5.555, 20.145], [-1.516, 8.41, 20.223], [2.746, 4.927, 20.526], [1.621, 7.799, 20.473], [-3.545, 4.891, 20.545], [-4.536, 7.832, 20.524], [-0.104, 0.848, 22.72], [-1.371, 3.713, 22.55], [-2.218, 6.674, 22.73], [-3.252, 9.724, 22.687], [1.0, 6.147, 22.89], [-0.194, 9.005, 23.111], [-5.331, 6.054, 22.948], [1.997, 3.048, 22.988]]}}, {"contact_face": "(10-11)", "contact_strains_percent": [4.5, -5.0], "area_angstrom2": 73.8, "formula": "As42Ga18In18Mg46", "electron_barrier_eV": -0.18, "hole_barrier_eV": 0.7, "interface_energy_J_per_m2": -0.59, "rough_electron_barriers_at_the_semiconductors_upper_and_lower_faces_from_the_field_in_its_middle_eV": [0.04, -0.41], "k_mesh": [4, 4, 1], "largest_force_eV_per_angstrom": 0.104, "relaxation_settled": true, "thickest_mixed_layer_angstrom": 4.9, "contact_atoms": 46, "contact_atoms_over_3.6_angstrom_from_the_semiconductors": 15, "structure_from_the_learned_potential": {"lattice_angstrom": [[4.154, 5.92, 0.0], [-8.308, 5.92, 0.0], [2.712, -4.251, 40.843]], "species": ["Mg", "Mg", "Mg", "Mg", "Mg", "Mg", "As", "Mg", "As", "As", "Mg", "Mg", "Ga", "As", "Mg", "Mg", "As", "Mg", "Mg", "As", "In", "As", "As", "In", "In", "Ga", "Ga", "Ga", "As", "As", "As", "As", "In", "As", "In", "As", "In", "Ga", "As", "Ga", "As", "Ga", "As", "As", "In", "As", "In", "As", "In", "Ga", "As", "Ga", "As", "Ga", "As", "As", "In", "As", "In", "As", "In", "Ga", "As", "Ga", "As", "Ga", "As", "As", "As", "As", "In", "In", "In", "Ga", "Ga", "Ga", "As", "As", "As", "In", "As", "As", "Mg", "Mg", "Mg", "In", "As", "In", "Ga", "As", "Mg", "Mg", "Mg", "Mg", "Mg", "Mg", "As", "Ga", "As", "As", "Mg", "Mg", "Mg", "Mg", "Mg", "Mg", "Mg", "Mg", "Mg", "Mg", "Mg", "Mg", "Mg", "Mg", "Mg", "Mg", "Mg", "Mg", "Mg", "Mg", "Mg", "Mg", "Mg", "Mg"], "cartesian_positions_angstrom": [[-4.346, 3.542, -15.366], [-1.305, 3.686, -15.243], [-3.219, 9.333, -15.154], [1.784, 3.434, -14.775], [-3.034, 6.357, -14.851], [-6.436, 6.256, -14.47], [3.522, 5.245, -14.017], [1.45, 6.878, -14.126], [-0.846, 5.662, -13.311], [-1.455, 9.897, -13.071], [-3.048, 4.097, -12.596], [-4.257, 9.309, -12.181], [-2.445, 7.383, -12.116], [-6.505, 7.98, -12.063], [-0.15, 3.661, -11.734], [4.021, 6.293, -11.564], [-2.136, 1.943, -11.571], [-4.884, 6.083, -11.446], [-0.117, 6.67, -10.853], [-4.019, 10.437, -9.554], [-1.952, 8.688, -9.577], [-4.228, 4.673, -9.344], [0.055, 4.624, -9.235], [-6.17, 8.927, -9.36], [-2.138, 3.15, -9.153], [-4.126, 11.786, -7.314], [-4.149, 5.922, -7.234], [-0.024, 5.994, -7.155], [-2.096, 7.32, -7.306], [-6.23, 7.279, -7.324], [2.1, 7.26, -7.284], [-4.154, 4.557, -5.193], [-2.077, 8.88, -5.193], [-4.154, 10.478, -5.193], [-6.231, 8.88, -5.193], [0.0, 4.557, -5.193], [-2.077, 2.96, -5.193], [-4.154, 5.92, -3.116], [-2.077, 7.283, -3.116], [-8.308, 5.92, -3.116], [-6.231, 7.283, -3.116], [0.0, 5.92, -3.116], [2.077, 7.283, -3.116], [-4.154, 4.557, -1.038], [-2.077, 8.88, -1.038], [-4.154, 10.478, -1.038], [-6.231, 8.88, -1.038], [0.0, 4.557, -1.038], [-2.077, 2.96, -1.038], [-4.154, 5.92, 1.038], [-2.077, 7.283, 1.038], [-8.308, 5.92, 1.038], [-6.231, 7.283, 1.038], [0.0, 5.92, 1.038], [2.077, 7.283, 1.038], [-4.154, 4.557, 3.116], [-2.077, 8.88, 3.116], [-4.154, 10.478, 3.116], [-6.231, 8.88, 3.116], [0.0, 4.557, 3.116], [-2.077, 2.96, 3.116], [-4.154, 5.92, 5.193], [-2.077, 7.283, 5.193], [-8.308, 5.92, 5.193], [-6.231, 7.283, 5.193], [0.0, 5.92, 5.193], [2.077, 7.283, 5.193], [0.01, 4.491, 7.163], [-4.128, 10.417, 7.28], [-4.184, 4.646, 7.301], [-2.141, 3.001, 7.262], [-6.213, 8.823, 7.288], [-2.011, 8.842, 7.331], [0.079, 5.858, 9.166], [-4.31, 11.868, 9.256], [-4.07, 5.982, 9.404], [2.017, 7.38, 9.387], [-1.965, 7.291, 9.485], [-6.325, 7.298, 9.547], [1.279, 3.797, 10.7], [-3.661, 4.581, 11.371], [-4.684, 10.772, 11.586], [-1.12, 8.522, 11.604], [-1.197, 5.141, 11.941], [2.264, 7.52, 11.96], [-6.883, 6.715, 12.418], [0.027, 2.99, 13.173], [-3.564, 8.621, 13.315], [-4.584, 5.798, 13.289], [0.123, 6.941, 13.39], [1.96, 4.824, 13.817], [-0.21, 9.251, 14.755], [-0.626, 2.033, 15.597], [-3.443, 10.514, 15.682], [-3.932, 6.472, 15.793], [-0.426, 6.002, 15.814], [-2.337, 4.184, 16.413], [2.285, 5.562, 16.436], [-2.001, 8.259, 16.58], [-6.463, 6.886, 16.532], [-6.119, 9.154, 17.911], [-4.085, 3.194, 18.226], [-0.925, 3.478, 18.551], [4.024, 6.319, 18.436], [-2.239, 6.28, 18.607], [-3.071, 9.352, 18.714], [0.921, 6.056, 18.735], [-5.385, 6.153, 18.835], [-4.163, 7.858, 20.956], [1.046, 2.114, 20.726], [-1.054, 7.974, 20.986], [-2.082, 1.994, 20.871], [-3.629, 4.772, 21.089], [-2.585, 10.832, 21.245], [-0.568, 4.87, 21.198], [2.647, 4.775, 21.017], [-5.46, 6.691, 23.398], [-0.28, 0.73, 23.192], [-2.392, 6.602, 23.502], [0.735, 6.632, 23.308], [-0.927, 9.481, 23.751], [-4.055, 9.41, 23.586], [-2.049, 3.416, 23.718], [1.117, 3.467, 23.485]]}, "structure_relaxed_in_r2scan": {"lattice_angstrom": [[4.154, 5.92, 0.0], [-8.308, 5.92, 0.0], [2.747, -4.283, 40.906]], "species": ["Mg", "Mg", "Mg", "Mg", "Mg", "Mg", "As", "Mg", "As", "As", "Mg", "Mg", "Ga", "As", "Mg", "Mg", "As", "Mg", "Mg", "As", "In", "As", "As", "In", "In", "Ga", "Ga", "Ga", "As", "As", "As", "As", "In", "As", "In", "As", "In", "Ga", "As", "Ga", "As", "Ga", "As", "As", "In", "As", "In", "As", "In", "Ga", "As", "Ga", "As", "Ga", "As", "As", "In", "As", "In", "As", "In", "Ga", "As", "Ga", "As", "Ga", "As", "As", "As", "As", "In", "In", "In", "Ga", "Ga", "Ga", "As", "As", "As", "In", "As", "As", "Mg", "Mg", "Mg", "In", "As", "In", "Ga", "As", "Mg", "Mg", "Mg", "Mg", "Mg", "Mg", "As", "Ga", "As", "As", "Mg", "Mg", "Mg", "Mg", "Mg", "Mg", "Mg", "Mg", "Mg", "Mg", "Mg", "Mg", "Mg", "Mg", "Mg", "Mg", "Mg", "Mg", "Mg", "Mg", "Mg", "Mg", "Mg", "Mg"], "cartesian_positions_angstrom": [[-4.378, 3.566, -15.425], [-1.311, 3.684, -15.281], [-3.258, 9.376, -15.249], [1.785, 3.461, -14.92], [-2.982, 6.364, -14.96], [-6.459, 6.276, -14.553], [3.506, 5.218, -13.971], [1.458, 6.876, -14.23], [-0.859, 5.702, -13.284], [-1.478, 9.919, -13.104], [-3.038, 4.008, -12.768], [-4.246, 9.252, -12.228], [-2.455, 7.314, -12.003], [-6.496, 7.972, -11.98], [-0.145, 3.658, -11.783], [4.02, 6.274, -11.541], [-2.124, 1.955, -11.536], [-4.879, 6.043, -11.448], [-0.089, 6.672, -10.833], [-4.029, 10.448, -9.511], [-1.943, 8.715, -9.563], [-4.214, 4.68, -9.307], [0.071, 4.622, -9.221], [-6.165, 8.896, -9.367], [-2.123, 3.158, -9.16], [-4.12, 11.779, -7.329], [-4.161, 5.926, -7.232], [-0.028, 5.994, -7.172], [-2.104, 7.322, -7.289], [-6.234, 7.284, -7.292], [2.102, 7.268, -7.27], [-4.154, 4.557, -5.193], [-2.077, 8.88, -5.193], [-4.154, 10.478, -5.193], [-6.231, 8.88, -5.193], [0.0, 4.557, -5.193], [-2.077, 2.96, -5.193], [-4.154, 5.92, -3.116], [-2.077, 7.283, -3.116], [-8.308, 5.92, -3.116], [-6.231, 7.283, -3.116], [0.0, 5.92, -3.116], [2.077, 7.283, -3.116], [-4.154, 4.557, -1.038], [-2.077, 8.88, -1.038], [-4.154, 10.478, -1.038], [-6.231, 8.88, -1.038], [0.0, 4.557, -1.038], [-2.077, 2.96, -1.038], [-4.154, 5.92, 1.038], [-2.077, 7.283, 1.038], [-8.308, 5.92, 1.038], [-6.231, 7.283, 1.038], [0.0, 5.92, 1.038], [2.077, 7.283, 1.038], [-4.154, 4.557, 3.116], [-2.077, 8.88, 3.116], [-4.154, 10.478, 3.116], [-6.231, 8.88, 3.116], [0.0, 4.557, 3.116], [-2.077, 2.96, 3.116], [-4.154, 5.92, 5.193], [-2.077, 7.283, 5.193], [-8.308, 5.92, 5.193], [-6.231, 7.283, 5.193], [0.0, 5.92, 5.193], [2.077, 7.283, 5.193], [0.014, 4.486, 7.148], [-4.132, 10.418, 7.26], [-4.165, 4.659, 7.289], [-2.135, 3.0, 7.278], [-6.213, 8.799, 7.317], [-2.001, 8.86, 7.333], [0.072, 5.844, 9.18], [-4.285, 11.855, 9.274], [-4.045, 6.011, 9.409], [2.03, 7.362, 9.366], [-1.942, 7.321, 9.472], [-6.308, 7.297, 9.546], [1.234, 3.778, 10.703], [-3.641, 4.555, 11.315], [-4.708, 10.758, 11.559], [-1.17, 8.559, 11.647], [-1.217, 5.142, 12.009], [2.25, 7.508, 11.941], [-6.877, 6.61, 12.566], [0.029, 2.962, 13.13], [-3.555, 8.676, 13.32], [-4.468, 5.831, 13.268], [0.134, 6.936, 13.392], [1.952, 4.794, 13.824], [-0.334, 9.289, 14.694], [-0.622, 2.043, 15.604], [-3.479, 10.499, 15.687], [-3.929, 6.489, 15.774], [-0.442, 6.033, 15.82], [-2.319, 4.158, 16.357], [2.26, 5.558, 16.457], [-2.022, 8.272, 16.588], [-6.483, 6.876, 16.489], [-6.084, 9.136, 17.917], [-4.064, 3.245, 18.221], [-0.911, 3.49, 18.529], [4.019, 6.297, 18.434], [-2.267, 6.264, 18.604], [-3.037, 9.357, 18.735], [0.891, 6.131, 18.765], [-5.412, 6.146, 18.807], [-4.179, 7.867, 20.952], [1.055, 2.114, 20.719], [-1.065, 7.975, 20.953], [-2.086, 2.019, 20.865], [-3.652, 4.777, 21.091], [-2.597, 10.84, 21.245], [-0.579, 4.876, 21.197], [2.644, 4.785, 21.008], [-5.462, 6.698, 23.408], [-0.283, 0.722, 23.194], [-2.395, 6.615, 23.466], [0.725, 6.637, 23.286], [-0.944, 9.445, 23.737], [-4.048, 9.397, 23.558], [-2.046, 3.423, 23.705], [1.116, 3.483, 23.459]]}}], "notes_on_the_results": {"notes": ["in cells 1, 2 and 3 the two interfaces together are rich in the semiconductor's anions, as the search could choose among a face's endings and add atoms; a real contact with fewer to draw on could have another barrier", "at electron barriers under 0.17 eV the Fermi level is inside r²SCAN's own conduction band, whose electrons may hold the barrier up", "in all of its cells the two crystals have mixed, so the interface isn't abrupt: the barrier there is that of the mixed layer found, and not of the contact's own crystal and face, and the interface energy includes the heat of that reaction, as far as this thin cell and short search let it go", "the search could add or remove atoms at the chemical potentials given, as if from a reservoir, and the interface energy includes what that gained; had the two crystals been their only source, with pure elements left over or the alloy's proportions shifted, the same cells would give −0.49 J/m², or less if those elements reacted in turn", "the calculated gap is 0.2 to 0.4 eV narrower than the measured one"]}, "run_times": ["structure search with the learned potential PET-MAD, 6 runs (87 to 181 atoms): 443 to 910 s each on 16 vCPUs (AMD EPYC, Intel Xeon).", "r²SCAN relaxation in our DFT code, 3 runs (87 to 124 atoms): 84 to 111 s each on 16 vCPUs (AMD EPYC).", "r²SCAN single point in our DFT code (87 atoms): 303 s on 16 vCPUs (AMD EPYC).", "r²SCAN single point in our DFT code, 2 runs (124 atoms): 150 to 179 s each on 16 vCPUs (AMD EPYC)."]}